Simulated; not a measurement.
{"material": "amorphous SiO₂/largely crystalline HfO₂ with an oxide layer of 50% Ce and 50% Y", "family": "dipole layers between amorphous silica and largely crystalline hafnia", "design": {"dopant": "Y", "codopant": "Ce", "share": 50}, "added_cations_1e14_per_cm2": {"Ce": 3.63, "Y": 3.63}, "method": "Learned potentials made this structure. NEP89 quenched the two films, and PET-MAD relaxed them, and then, with every mass set to 25 u, melted the middle of the stack at 5000 K, held it at 3200 K for 4.5 ps, cooled it to 1400 K in 9 ps and then to 100 K, and relaxed it. r²SCAN at 500 eV (PAW, Γ point, dipole correction) then relaxed it for up to 12 steps, towards 0.12 eV/Å. Atoms tagged 0 stayed where the potentials put them, and those tagged 2 moved as one body. The undoped stacks' and crystalline oxides' values were calculated beforehand in the DFT code, with the same PAW files. A threshold shift is the vacuum step of a blank, which is the same stack with a layer of HfO₂, less this stack's.", "check_against_measurements": "This method missed its check: for six elements, differences between mean shifts were 0.32 V off, where 0.25 was allowed and predicting no change gives 0.44. That supports a large change's direction, and not its size. The other quantities are unchecked. No measured shift was compared for Ce. Measured with Y alone, in other stacks: −0.14 V for 0.1 nm of its oxide, and −0.22 V for 0.7 nm (Zheng et al., IEEE Transactions on Electron Devices, 2022).", "limits": "There is no silicon channel, gate metal or fixed charge, and the layer was put at the interface by hand. The potentials have no explicit long-range electrostatics. PET-MAD's energies favour large dipoles more than r²SCAN's do, so it probably exaggerates differences between layers. The slab's free faces can set its gap. The melt's height is fixed by an assumed volume for each oxide, which the added thickness mostly repeats.", "note": "This is one small glass. Its step scatters from glass to glass by 0.6 to 1.2 V, depending on the layer, so only the mean of many is a prediction. A state's shares are as the DFT code divides it among the atoms, and another division would give other shares.", "zero_of_the_shifts": "The blank only adds HfO₂ to HfO₂, which should shift nothing, yet its vacuum step lies 0.26 ± 0.05 V from that of the stack with no layer, for an unknown cause. So the zero of these shifts is unsure by about that much, and those from the blank were mostly more negative than the measured ones.", "threshold_shift_of_all_cells_V": {"mean": -0.413, "standard_error": 0.062, "cells": 125, "mean_from_the_stack_with_no_layer": -0.145}, "r2SCAN": {"vacuum_step_hafnia_less_silica_eV": -1.235, "slab_gap_eV": 1.021, "highest_filled_state_shares": {"O": 0.92, "Si": 0.0, "Hf": 0.05, "Ce": 0.02, "Y": 0.01}, "lowest_empty_state_shares": {"O": 0.04, "Si": 0.0, "Hf": 0.0, "Ce": 0.96, "Y": 0.0}, "threshold_shift_V": -0.39, "largest_force_left_eV_per_angstrom": 0.274, "dopants": {"Ce": {"effective_coordination_number": 5.6, "oxygen_bond_angstrom": 2.243, "share_of_its_oxygens_on_Si": 0.3, "share_of_its_oxygens_on_Hf": 0.83}, "Y": {"effective_coordination_number": 5.73, "oxygen_bond_angstrom": 2.314, "share_of_its_oxygens_on_Si": 0.45, "share_of_its_oxygens_on_Hf": 0.6}}, "Si_O_Si_bridges": 38, "oxygens_on_one_Si": 21, "O_O_bonds": 0}, "structure_from_the_learned_potentials": {"cell_angstrom": [10.5, 10.5, 30.0], "elements": "O Si O O O O O O O O O O O Si Si Si O O Si Si O O O O Si Si O Si Si O Si O Si O O O O Si O Si Si O O O Si O O O O O Si O O O O O O O Si O Si O Si O O Si Si Si Si O O O O Hf O O O Hf O O O Hf O O Hf O O Hf Hf O O Hf O O O O Hf O O O O Hf Hf O Hf O Hf Hf O Hf O O O Hf O O Hf O O Hf O O O Hf Hf O Hf O O O O Hf Hf O O Hf O O O O O Hf O O O Ce O O Y O O O O O Y O Ce Y O Y O O Ce O Ce O", "tags": "1001100011101111001100100000111001101100011111010110100111100001110011001211212221112211222111111221212222212112122211212211211122122112211122211111111111111111111111", "positions_angstrom": [[8.875, 1.847, 18.557], [8.002, 7.991, 6.383], [7.133, 3.147, 7.754], [7.881, 6.532, 9.769], [0.537, 4.356, 9.89], [8.863, 3.274, 5.846], [6.727, 7.056, 5.996], [1.797, 2.548, 8.833], [9.847, 10.238, 12.406], [4.557, 3.869, 12.613], [1.53, 6.489, 10.976], [3.029, 1.208, 6.919], [7.476, 9.337, 12.359], [0.155, 3.464, 19.624], [3.432, 2.817, 13.128], [2.653, 7.397, 11.689], [7.755, 9.486, 5.721], [6.931, 1.698, 5.497], [4.353, 5.011, 11.511], [2.761, 9.164, 14.031], [6.109, 5.636, 8.129], [7.339, 0.576, 7.858], [5.646, 3.853, 17.242], [2.779, 5.827, 8.735], [5.842, 5.8, 6.542], [6.678, 1.872, 8.624], [9.803, 2.257, 8.302], [6.895, 0.259, 6.299], [4.503, 9.033, 9.892], [3.883, 6.44, 12.148], [7.876, 2.713, 14.913], [10.271, 7.116, 8.514], [10.006, 3.238, 6.983], [2.879, 8.684, 15.576], [3.15, 8.513, 10.626], [5.298, 10.439, 6.301], [5.694, 5.31, 10.669], [4.727, 0.233, 12.405], [10.113, 4.796, 7.429], [2.876, 5.554, 7.135], [8.895, 7.682, 9.173], [7.109, 1.93, 10.148], [3.582, 1.376, 12.32], [5.089, 10.159, 10.929], [8.989, 8.833, 12.165], [5.989, 0.828, 13.196], [8.03, 8.326, 7.968], [3.1, 4.387, 10.697], [1.516, 6.285, 6.55], [3.279, 2.167, 17.127], [9.055, 7.77, 14.998], [4.183, 9.732, 8.467], [10.419, 3.941, 18.005], [0.881, 2.665, 6.334], [4.234, 6.1, 6.411], [9.288, 8.475, 10.562], [2.066, 8.09, 13.038], [4.259, 9.472, 13.394], [1.9, 5.23, 10.008], [3.01, 3.944, 6.941], [10.464, 6.344, 7.09], [6.355, 4.455, 5.727], [4.367, 0.51, 7.504], [3.668, 2.716, 14.707], [10.461, 1.961, 10.906], [6.288, 6.341, 9.568], [2.219, 2.569, 7.253], [7.271, 3.165, 6.141], [0.339, 2.737, 9.553], [5.512, 7.781, 9.678], [9.401, 7.14, 6.084], [5.075, 1.674, 8.407], [6.199, 9.608, 19.511], [9.148, 10.097, 24.075], [3.976, 7.384, 20.812], [10.345, 7.201, 15.824], [5.648, 8.634, 22.682], [1.518, 3.298, 16.946], [2.148, 0.857, 22.495], [2.149, 3.382, 22.683], [7.399, 0.891, 24.451], [5.177, 2.337, 15.931], [0.422, 7.322, 20.804], [7.479, 6.889, 20.751], [7.397, 7.515, 22.971], [3.896, 6.141, 24.443], [0.598, 9.738, 16.835], [6.139, 6.247, 16.691], [2.148, 10.099, 24.076], [3.899, 8.949, 24.503], [9.146, 0.851, 22.492], [5.624, 6.053, 20.408], [7.437, 1.669, 20.841], [8.868, 3.622, 15.801], [1.609, 2.569, 19.043], [6.2, 4.214, 19.97], [9.498, 5.428, 16.681], [3.898, 0.891, 24.446], [2.148, 8.632, 22.684], [8.738, 2.096, 13.647], [5.649, 6.108, 22.49], [2.255, 0.753, 20.232], [3.898, 2.266, 22.976], [9.148, 3.377, 22.687], [5.648, 4.85, 24.072], [7.395, 3.701, 24.501], [3.897, 7.518, 22.973], [7.389, 3.348, 18.651], [7.397, 8.949, 24.498], [5.616, 0.704, 20.381], [0.541, 10.2, 20.35], [0.399, 3.698, 24.501], [7.717, 5.174, 17.736], [5.649, 10.1, 24.075], [9.15, 8.628, 22.683], [0.395, 6.139, 24.451], [9.168, 0.723, 20.233], [2.762, 4.786, 17.771], [9.152, 6.101, 22.49], [2.256, 6.232, 20.314], [2.142, 6.106, 22.492], [3.899, 3.7, 24.501], [5.851, 8.195, 16.509], [9.296, 6.039, 20.313], [0.398, 7.512, 22.977], [6.44, 3.358, 14.644], [2.419, 0.293, 16.39], [9.085, 9.812, 18.724], [0.399, 8.948, 24.503], [7.398, 6.142, 24.443], [3.758, 4.92, 20.45], [2.148, 4.85, 24.074], [7.397, 2.264, 22.977], [8.979, 4.079, 19.937], [4.597, 0.347, 15.961], [0.398, 2.263, 22.975], [5.648, 3.383, 22.681], [1.833, 3.098, 12.966], [3.874, 2.089, 20.785], [0.059, 2.219, 20.788], [5.651, 0.857, 22.494], [9.148, 4.849, 24.075], [0.396, 0.889, 24.447], [0.767, 4.816, 20.34], [2.335, 7.359, 18.571], [2.514, 6.426, 16.267], [9.326, 7.757, 13.362], [3.832, 10.098, 20.482], [6.251, 9.722, 15.03], [1.944, 0.047, 14.206], [0.799, 1.634, 16.043], [5.307, 6.605, 18.515], [4.385, 5.95, 15.715], [8.483, 9.244, 15.426], [7.781, 0.991, 11.898], [5.792, 1.863, 18.711], [0.429, 8.667, 18.635], [4.422, 8.718, 18.767], [9.791, 6.645, 18.448], [9.279, 0.47, 16.79], [7.329, 1.367, 15.846], [7.986, 6.574, 15.52], [4.111, 3.431, 18.942], [0.97, 4.882, 15.832], [0.485, 1.499, 13.047], [2.573, 10.253, 18.348]]}, "structure_after_r2SCAN": {"cell_angstrom": [10.5, 10.5, 30.0], "elements": "O Si O O O O O O O O O O O Si Si Si O O Si Si O O O O Si Si O Si Si O Si O Si O O O O Si O Si Si O O O Si O O O O O Si O O O O O O O Si O Si O Si O O Si Si Si Si O O O O Hf O O O Hf O O O Hf O O Hf O O Hf Hf O O Hf O O O O Hf O O O O Hf Hf O Hf O Hf Hf O Hf O O O Hf O O Hf O O Hf O O O Hf Hf O Hf O O O O Hf Hf O O Hf O O O O O Hf O O O Ce O O Y O O O O O Y O Ce Y O Y O O Ce O Ce O", "tags": "1001100011101111001100100000111001101100011111010110100111100001110011001211212221112211222111111221212222212112122211212211211122122112211122211111111111111111111111", "positions_angstrom": [[9.4, 2.026, 18.202], [8.002, 7.991, 6.383], [7.133, 3.147, 7.754], [7.933, 6.527, 9.8], [0.6, 4.377, 9.919], [8.863, 3.274, 5.846], [6.727, 7.056, 5.996], [1.797, 2.548, 8.833], [10.205, 10.257, 12.25], [4.756, 3.87, 12.624], [1.667, 6.487, 11.017], [3.029, 1.208, 6.919], [7.812, 9.449, 12.473], [0.66, 3.667, 19.297], [3.783, 2.648, 13.013], [2.843, 7.373, 11.669], [7.755, 9.486, 5.721], [6.931, 1.698, 5.497], [4.495, 4.958, 11.484], [3.163, 9.224, 13.856], [6.109, 5.636, 8.129], [7.339, 0.576, 7.858], [6.14, 4.104, 16.924], [2.779, 5.827, 8.735], [5.842, 5.8, 6.542], [6.678, 1.872, 8.624], [9.803, 2.257, 8.302], [6.895, 0.259, 6.299], [4.621, 9.003, 9.833], [4.08, 6.414, 12.077], [8.237, 2.808, 14.718], [10.271, 7.116, 8.514], [10.006, 3.238, 6.983], [3.368, 8.879, 15.421], [3.29, 8.55, 10.653], [5.298, 10.439, 6.301], [5.832, 5.214, 10.637], [5.091, 0.281, 12.161], [10.113, 4.796, 7.429], [2.876, 5.554, 7.135], [8.895, 7.682, 9.173], [7.135, 1.974, 10.13], [3.909, 1.375, 11.978], [5.417, 10.084, 10.743], [9.273, 8.905, 12.072], [6.327, 0.938, 12.931], [8.03, 8.326, 7.968], [3.208, 4.366, 10.69], [1.516, 6.285, 6.55], [3.782, 2.409, 16.873], [9.523, 7.86, 14.749], [4.183, 9.732, 8.467], [10.886, 4.094, 17.676], [0.881, 2.665, 6.334], [4.234, 6.1, 6.411], [9.314, 8.598, 10.453], [2.395, 8.037, 13.083], [4.628, 9.544, 13.186], [1.985, 5.217, 10.038], [3.01, 3.944, 6.941], [10.464, 6.344, 7.09], [6.355, 4.455, 5.727], [4.367, 0.51, 7.504], [4.128, 2.18, 14.504], [10.415, 2.021, 10.892], [6.352, 6.294, 9.56], [2.219, 2.569, 7.253], [7.271, 3.165, 6.141], [0.342, 2.774, 9.54], [5.546, 7.704, 9.622], [9.401, 7.14, 6.084], [5.075, 1.674, 8.407], [6.765, 9.83, 18.983], [9.685, 10.293, 23.654], [4.487, 7.588, 20.421], [10.848, 7.334, 15.526], [6.185, 8.83, 22.26], [1.99, 3.471, 16.658], [2.685, 1.052, 22.074], [2.686, 3.578, 22.262], [7.936, 1.086, 24.03], [5.686, 2.315, 15.885], [0.959, 7.533, 20.378], [8.011, 7.128, 20.335], [7.934, 7.711, 22.55], [4.434, 6.337, 24.021], [1.059, 9.957, 16.409], [6.597, 6.26, 16.327], [2.686, 10.295, 23.655], [4.436, 9.145, 24.081], [9.683, 1.047, 22.071], [6.139, 6.339, 20.0], [7.943, 1.897, 20.39], [9.218, 3.697, 15.624], [2.114, 2.78, 18.71], [6.686, 4.452, 19.61], [9.981, 5.576, 16.398], [4.436, 1.087, 24.025], [2.686, 8.828, 22.263], [9.105, 2.15, 13.484], [6.186, 6.304, 22.069], [2.785, 0.942, 19.833], [4.435, 2.462, 22.554], [9.685, 3.573, 22.265], [6.185, 5.046, 23.65], [7.932, 3.897, 24.08], [4.434, 7.713, 22.552], [7.904, 3.535, 18.35], [7.934, 9.145, 24.077], [6.135, 0.872, 19.922], [1.067, 10.4, 19.969], [0.937, 3.894, 24.08], [8.225, 5.389, 17.488], [6.186, 10.296, 23.654], [9.687, 8.824, 22.262], [0.933, 6.335, 24.03], [9.694, 0.897, 19.861], [3.133, 5.042, 17.548], [9.689, 6.296, 22.069], [2.792, 6.462, 19.887], [2.68, 6.301, 22.071], [4.436, 3.896, 24.08], [6.302, 8.22, 16.04], [9.822, 6.243, 19.923], [0.935, 7.708, 22.555], [6.782, 3.402, 14.458], [2.903, 0.528, 16.032], [9.608, 9.977, 18.369], [0.936, 9.144, 24.082], [7.935, 6.338, 24.022], [4.282, 5.149, 20.147], [2.685, 5.045, 23.653], [7.934, 2.46, 22.556], [9.495, 4.269, 19.615], [5.145, 0.3, 16.047], [0.936, 2.459, 22.554], [6.185, 3.579, 22.26], [2.192, 3.027, 12.944], [4.418, 2.275, 20.364], [0.567, 2.404, 20.41], [6.188, 1.053, 22.073], [9.685, 5.044, 23.654], [0.933, 1.084, 24.026], [1.282, 5.027, 19.976], [2.875, 7.628, 18.139], [2.94, 6.592, 15.983], [9.74, 7.756, 13.116], [4.386, 10.298, 19.927], [6.771, 9.794, 14.678], [2.304, 0.084, 13.908], [1.267, 1.868, 15.647], [5.759, 6.797, 18.081], [4.771, 6.013, 15.374], [8.962, 9.334, 15.161], [8.183, 1.106, 11.692], [6.291, 2.052, 18.208], [0.985, 8.891, 18.252], [5.072, 9.048, 17.947], [10.379, 6.802, 18.063], [9.736, 0.634, 16.48], [7.726, 1.43, 15.612], [8.478, 6.647, 15.234], [4.61, 3.716, 18.649], [1.442, 5.01, 15.502], [0.787, 1.515, 12.987], [2.952, 10.499, 17.953]]}, "run_times": ["melt and quench of 2 cells with the learned potential PET-MAD, 64 runs (166 atoms): 2,122 to 6,489 s each on 4 vCPUs (AMD EPYC, Intel Xeon).", "r²SCAN relaxation, 128 runs (166 atoms): 437 to 18,633 s each on 16 vCPUs (AMD EPYC, Intel Xeon).", "HSE06 single point, 4 runs (166 atoms): 492 to 839 s each on 16 vCPUs (AMD EPYC)."]}